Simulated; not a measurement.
{"title": "First ligand exchange, on hydroxylated α-Al₂O₃(0001), with 15.3 bridging OH per nm²: ZrBr₄ binds at O–H and loses Br as HBr", "sort": "first ligand exchange", "process": "Steps of this sort occur in a precursor's half-cycle of atomic layer deposition. These molecules and this surface are one of many combinations that were calculated for comparison, and need not be a working process.", "equation": "O–H* + ZrBr₄ → O–ZrBr₃* + HBr", "notation": "A star marks what is bound to the surface.", "surface": "hydroxylated α-Al₂O₃(0001), with 15.3 bridging OH per nm²", "molecules": ["ZrBr₄, zirconium tetrabromide", "HBr, hydrogen bromide"], "series": [{"series": "on several surfaces: ZrBr₄ binds at X–H and loses Br as HBr", "what_changes": "the surface", "here": "hydroxylated α-Al₂O₃(0001), with 15.3 bridging OH per nm²"}, {"series": "on hydroxylated α-Al₂O₃(0001), with 15.3 bridging OH per nm²: MBr₄ binds at O–H and loses Br as HBr", "what_changes": "the central atom M", "here": "Zr"}, {"series": "on hydroxylated α-Al₂O₃(0001), with 15.3 bridging OH per nm²: ZrL₄ binds at O–H and loses L as HL", "what_changes": "the ligand L", "here": "Br"}], "method": {"slab": "The slab was cut from the bulk crystal, with 4 Al–O₃–Al layers, of which the lowest is held. Each outer Al was replaced by three H. Its back is bare and relaxed. The cell has r²SCAN+rVV10's own lattice constants. For this record DFT relaxed all but the 35 held atoms of the slab's 154 (Al₄₉H₂₁O₈₄), in a periodic cell of 12.58 by 12.58 Å at 120° (1.37 nm²) that is 25 Å high. Any DFT that went into making the slab beforehand, as for its lattice constants, was done in our DFT code, another plane-wave PAW code.", "dft": "Plane-wave PAW DFT in VASP 6.6.1, with a cutoff of 500 eV, the Γ point alone, Gaussian smearing of 0.01 eV and a dipole correction. Each gas is one molecule in a box, at the same cutoff. The PAW datasets are VASP's Al, Br_GW, H_GW, O_GW_new and Zr_sv_GW, whose projectors are applied in real space on slabs. Structures were converged on r²SCAN+rVV10's own forces, to 0.03 eV/Å unless a doubt says otherwise, by our optimiser, in which a learned potential only chooses the next point. Each energy is then a single point from a fresh start, with its total moment held at a whole number. Where a closed shell on a slab had orbitals that polarise easily, or a narrow gap, a start with opposed moments was tried too, and a triplet if that won, if the gap was narrow or, in r²SCAN+rVV10, if one atom had filled and empty levels close together. A molecule with a small gap was tried at other total moments. Other methods began from r²SCAN+rVV10's moments, and on a slab kept an open shell's total. The lowest state is given, and that search can miss a lower one. The values in HSE06-D3(BJ), rev-vdW-DF2 and RPBE are such single points on r²SCAN+rVV10's structures, and not those methods' own minima or saddles. RPBE has no dispersion term, so can put a state that dispersion binds, as it does a large adsorbed molecule, far too high. Short launches in RPBE start each run, seed its spins, and print the charges of r²SCAN+rVV10's orbitals, which they then hold still. Their energies and forces, of which VASP can warn, aren't used.", "search": "Paths were searched with the potential PET-MAD (PET-MAD-S 1.6, learned from r²SCAN without spin), with D3(BJ) added. From 28 choices of reacting atoms it relaxed 229 poses with the bonds half made, tried to climb from 37 of them to saddles, and drove the bonds from 20 other starts, and found 16 paths, repeats included. The choices were of these sorts: at an OH bonded to two Al, with that group's own hydrogen; at an OH bonded to two Al, with the proton of a neighbour, an OH bonded to two Al; at an OH bonded to two Al, with that group's own hydrogen, from a start that also touches an OH bonded to two Al. A second learned potential made 167 further searches for saddles and relaxed 200 poses of the adsorbed gas. The path that is given began as the second potential's proposal. 7 of the lowest paths were then tried in DFT. The record gives one that runs downhill from the gas if there is one, and otherwise the lowest, preferring those without side reactions. A lower path, or another reaction altogether, may exist. Any barrier between the gas and the path's start wasn't searched for in DFT.", "zero_point_terms": "They are harmonic, from the vibrations of 12 atoms at and around the reacting bonds, with all the others held. Each is for r²SCAN+rVV10's own states, and needn't suit a method whose value is between others. DFT's are from central differences of 0.03 Å, which soften the turning of an X–H, so that a free H₂'s or HF's reads up to about 200i cm⁻¹. "}, "known_errors": ["This sort of step missed our check against measurements. Against 4 measured apparent activation energies, of silanes with silica's OH and of water with Al–CH₃, with zero-point terms added, r²SCAN+rVV10 was off by 0.27 eV on average (31% of their mean size), and too low in 2. On the same structures the error was 0.26 eV (30%) in HSE06-D3(BJ), 0.28 eV (33%) in rev-vdW-DF2, 0.48 eV (56%) in RPBE. Of 5 differences over 0.3 eV between those cases, r²SCAN+rVV10 had the right sign in 3, and was off by 0.45 eV (55%) on average. One reference was measured in supercritical CO₂, and one is our slope through two measured rates. No barrier of a metal precursor, or on a nitride, was checked. As a rough test of energies, one molecule's ligand exchanges in r²SCAN+rVV10 released this share of a whole cycle's measured heat, which includes the film's condensation: 72% for Al₂O₃. These checks, and any counts of repeated searches, are from calculations in our DFT code, another code. On our DFT code's structures for 81 cases, VASP's barriers and energies differed from that code's by a mean 0.016 eV in r²SCAN+rVV10 (1.4% of their mean size), by 0.009 eV or less in HSE06-D3(BJ) and RPBE (under 1%), and by 0.031 eV in rev-vdW-DF2 (3%). In the 38 quickest of 64 cases that were repeated whole, r²SCAN+rVV10's values differed by a median 0.013 eV (1%). But three of those searches ended with another path or site, and had values up to fourfold, or 1.5 eV, apart.", "In 97 random steps of this kind, searched with one potential, a second search with twice the tries found a path more than 0.1 eV lower, or one with no barrier, in 16, where barriers averaged 0.9 eV. Three slower ones hadn't ended, and neither search can find a mechanism that wasn't among its routes.", "In our DFT code, a finer k-mesh moved barriers and reaction energies by under 0.01 eV on average (under 1%), and by 0.17 eV at most.", "Energies are electronic ones, extrapolated to no smearing, with no zero-point, thermal or entropy terms and no spin–orbit coupling. They hold for this slab and coverage, and the slab's size wasn't varied for this case."], "doubts": ["Some of these results are doubtful; see the notes after them."], "reacting_bonds": {"site_and_mechanism": "at an OH bonded to two Al, with the proton of a neighbour, an OH bonded to two Al", "bonds_to_form": ["H151–Br157", "Zr155–O114"], "bonds_to_break": ["O128–H151"], "pairs_that_the_search_drew_together": ["H135–O128"], "bonds_free_to_break_or_stay": ["Zr155–Br157", "O114–H135"]}, "outcome": "No saddle was found. The atoms were dragged into the product's bonding, and fell out of it when they were let go. So as far as it was followed, the step needs only the rise to the products apart. The rest of the way to the gas wasn't calculated.", "values": [{"quantity": "rise with no saddle", "definition": "The energy of the products apart less that of the adsorbed complex. r²SCAN+rVV10 found no saddle on the way. The other methods didn't test for one.", "eV": {"r²SCAN+rVV10": 1.44, "HSE06-D3(BJ)": 1.5, "rev-vdW-DF2": 1.33, "RPBE": 0.53}, "agreement": "The slab's 3 methods with dispersion span 0.17 eV, or 12% of r²SCAN+rVV10's value.", "zero_point_term_to_add_eV": {"r²SCAN+rVV10": -0.17}}, {"quantity": "adsorption energy", "definition": "The energy of the adsorbed complex less that of the reactants apart. It's negative where the gas binds, before it reacts. Places near the reacting sites were searched, and DFT also began from the lowest pose of a separate search over the whole face.", "eV": {"r²SCAN+rVV10": -2.76, "HSE06-D3(BJ)": -3.19, "rev-vdW-DF2": -2.56, "RPBE": -0.59}, "agreement": "The slab's 3 methods with dispersion agree on the sign, and span 0.63 eV, or 23% of r²SCAN+rVV10's value. RPBE, without dispersion, has the same sign as r²SCAN+rVV10.", "zero_point_term_to_add_eV": {"r²SCAN+rVV10": 0.02}}, {"quantity": "reaction energy", "definition": "The energy of the products apart less that of the reactants apart. It's negative where the step releases energy. The surface after was relaxed from this path's end, and may not be in its lowest form.", "eV": {"r²SCAN+rVV10": -1.31, "HSE06-D3(BJ)": -1.69, "rev-vdW-DF2": -1.22, "RPBE": -0.06}, "agreement": "The slab's 3 methods with dispersion agree on the sign, and span 0.47 eV, or 36% of r²SCAN+rVV10's value. RPBE, without dispersion, has the same sign as r²SCAN+rVV10.", "zero_point_term_to_add_eV": {"r²SCAN+rVV10": -0.15}}, {"quantity": "reaction energy to the lowest product found", "definition": "The same equation's energy, to the lowest product of a separate search over sites and conformers, which a learned potential proposed and DFT relaxed. No path to that product was calculated. This case's series take this value. Its route or site, before it relaxed: at an OH bonded to two Al, with that group's own hydrogen, from a start that also touches an OH bonded to two Al. In it O114 is bonded to H135, Al110, Al100 and Zr155; O121 is bonded to Al107, Al100 and Zr155; Zr155 is bonded to O121, O128, O114, Br159, Br158 and Br157.", "eV": {"r²SCAN+rVV10": -1.83, "HSE06-D3(BJ)": -2.2, "rev-vdW-DF2": -1.7, "RPBE": -0.49}, "agreement": "The slab's 3 methods with dispersion agree on the sign, and span 0.50 eV, or 27% of r²SCAN+rVV10's value. RPBE, without dispersion, has the same sign as r²SCAN+rVV10."}], "notes": ["HSE06-D3(BJ)'s exact exchange is on VASP's coarser grid (PRECFOCK = Fast). "], "states": {"about": "All of these are r²SCAN+rVV10's, unless a key names another method. An atom's number is its place in the cell, and a bonded neighbour is any atom within about 1.3 times the sum of the covalent radii, which at a saddle can be a mere contact. Energies count from the surface before the step, with any arriving gas far away. Stiff vibrations are the harmonic ones above 1300 cm⁻¹, of the atoms around the reacting bonds alone. A slab's gap and edges are those of the whole thin slab at its k-points, surface states and underside included, so they aren't the material's own. Where a molecule has no bound empty level, its LUMO is a state of its box. The dipole is the whole cell's, and is positive where its positive end is on top. Bader's charges are from VASP's smooth valence density, in basins that critic2 found, and in tests lay up to 0.23 e from those of our DFT code (about 6% of Si's, and 10% of H's). ", "in_order": [{"state": "the surface before the step", "is": "a minimum", "lengths_Å": {"O128–H151": 0.97, "H135–O128": 2.26, "O114–H135": 0.96}, "stiff_vibrations_per_cm": [3583, 3807], "bonded_neighbours_Å": {"O114": "H135 0.96, Al110 1.83, Al100 1.94", "O128": "H151 0.97, Al109 1.82, Al100 1.92", "H135": "O114 0.96", "H151": "O128 0.97"}, "bader_charges_e": {"O114": -1.45, "O128": -1.53, "H135": 0.61, "H151": 0.68}, "gap_eV": {"r²SCAN+rVV10": 4.97, "HSE06-D3(BJ)": 5.65}, "band_edges_from_the_vacuum_eV": {"r²SCAN+rVV10": {"highest_filled": -5.57, "lowest_empty": -0.6}, "HSE06-D3(BJ)": {"highest_filled": -6.32, "lowest_empty": -0.67}}, "dipole_e_Å": 0.85}, {"state": "the arriving gas", "is": "a molecule of ZrBr₄", "lengths_Å": {"Zr155–Br157": 2.47}, "bonded_neighbours_Å": {"Zr155": "Br158 2.47, Br157 2.47, Br159 2.47, Br156 2.47", "Br157": "Zr155 2.47"}, "bader_charges_e": {"Zr155": 2.16, "Br157": -0.54}, "homo_lumo_gap_eV": {"r²SCAN+rVV10": 4.49, "HSE06-D3(BJ)": 5.25}}, {"state": "the adsorbed complex", "is": "a minimum off the path, the lowest that was found with the gas whole, which may lie at another site", "energy_eV": -2.76, "lengths_Å": {"Zr155–Br157": 2.66, "Zr155–O120": 2.24, "Zr155–O127": 2.28}, "stiff_vibrations_per_cm": [3596, 3818], "bonded_neighbours_Å": {"O120": "H147 0.99, Al106 1.91, Al99 1.99, Zr155 2.24", "O127": "H150 0.99, Al108 1.90, Al99 2.00, Zr155 2.28", "Zr155": "O120 2.24, O127 2.28, O113 2.33, Br156 2.62, Br157 2.66, Br158 2.68, Br159 2.72", "Br157": "Zr155 2.66"}, "bader_charges_e": {"O120": -1.49, "O127": -1.49, "Zr155": 2.42, "Br157": -0.62, "sum over the atoms from the gas": -0.1}, "gap_eV": {"r²SCAN+rVV10": 3.05, "HSE06-D3(BJ)": 3.88}, "dipole_e_Å": -0.68, "other_bonds_since_the_reactants": "O113–Zr155, O120–Zr155 and O127–Zr155 formed"}, {"state": "the path's start", "is": "a minimum", "energy_eV": -2.04, "lengths_Å": {"H151–Br157": 1.85, "Zr155–O114": 1.97, "O128–H151": 1.1, "H135–O128": 0.99, "Zr155–Br157": 4.97, "O114–H135": 2.82}, "other_bonds_since_the_reactants": "O122–Zr155 and O129–Zr155 formed"}, {"state": "the path's end", "is": "no minimum, but the point to which the atoms were dragged", "energy_eV": -1.6, "lengths_Å": {"H151–Br157": 1.43, "Zr155–O114": 1.95, "O128–H151": 2.8, "H135–O128": 0.97, "Zr155–Br157": 5.39, "O114–H135": 2.77}, "other_bonds_since_the_reactants": "O122–Zr155 and O129–Zr155 formed"}, {"state": "the surface after the step", "is": "a minimum", "lengths_Å": {"Zr155–O114": 1.94, "H135–O128": 0.97, "O114–H135": 2.76}, "stiff_vibrations_per_cm": [3609], "bonded_neighbours_Å": {"O114": "Al110 1.84, Al100 2.06, Zr155 1.94", "O128": "H135 0.97, Al109 1.81, Al100 1.88", "H135": "O128 0.97", "Zr155": "O114 1.94, O129 2.29, O122 2.33, Br159 2.54, Br158 2.57, Br156 2.69"}, "bader_charges_e": {"O114": -1.41, "O128": -1.52, "H135": 0.68, "Zr155": 2.43}, "gap_eV": {"r²SCAN+rVV10": 4.1, "HSE06-D3(BJ)": 4.99}, "band_edges_from_the_vacuum_eV": {"r²SCAN+rVV10": {"highest_filled": -7.24, "lowest_empty": -3.14}, "HSE06-D3(BJ)": {"highest_filled": -7.79, "lowest_empty": -2.8}}, "dipole_e_Å": -0.42, "other_bonds_since_the_reactants": "O122–Zr155 and O129–Zr155 formed"}, {"state": "the leaving gas", "is": "a molecule of HBr", "lengths_Å": {"H151–Br157": 1.42}, "stiff_vibrations_per_cm": [2649], "bonded_neighbours_Å": {"H151": "Br157 1.42", "Br157": "H151 1.42"}, "bader_charges_e": {"H151": 0.13, "Br157": -0.13}, "homo_lumo_gap_eV": {"r²SCAN+rVV10": 6.78, "HSE06-D3(BJ)": 7.31}}]}, "structures": {"about": "Positions in Å of the reacting groups and the atoms that hold them, with the vacuum along +z. The slab is periodic in its plane, so two bonded atoms may be printed a cell apart. The minima and saddles are r²SCAN+rVV10's.", "the path's start": "Al100 1.75 5.22 11.39; Al109 3.59 3.08 11.66; Al110 2.73 7.76 11.65; O114 1.60 6.77 12.69; O122 -0.27 8.92 12.75; O128 3.25 4.71 12.62; O129 2.28 9.25 12.67; H135 4.03 5.33 12.59; H151 3.17 4.40 13.67; Zr155 1.27 7.92 14.26; Br156 0.48 10.12 15.54; Br157 3.38 3.53 15.29; Br158 3.48 7.82 15.55; Br159 -0.12 6.29 15.59", "the surface after the step": "Al100 1.78 5.19 11.42; Al109 3.57 3.15 11.73; Al110 2.73 7.76 11.65; O114 1.57 6.79 12.70; O122 -0.29 8.94 12.78; O128 3.15 4.67 12.60; O129 2.28 9.26 12.67; H135 3.89 5.30 12.67; Zr155 1.25 7.95 14.24; Br156 0.49 10.18 15.55; Br158 3.45 7.82 15.56; Br159 -0.17 6.34 15.61"}, "notes_on_the_results": {"doubts": ["The path's start is a minimum at -2.04 eV in r²SCAN+rVV10, in which Zr155–Br157 parted already. No saddle was located for that, and the path covers only the way on from there.", "The path starts where O114–H135 parted already. No path up to there was converged, so a higher saddle may come first.", "This path's product lies 0.5 eV above the lowest that was found in r²SCAN+rVV10, so the rise to it is this path's alone, and the step's may be far lower."]}, "run_times": ["search for the step's paths with the learned potential PET-MAD and D3(BJ) (159 atoms): 8,212 s on 16 vCPUs (AMD EPYC).", "first guesses at the step's saddles with the learned potential PET-MAD and D3(BJ) (159 atoms): 667 s on 16 vCPUs (AMD EPYC).", "searches for saddles and their ends with a learned potential, and not DFT, 3 runs (159 atoms): 33 to 387 s each on one shared H100.", "turning groups about their bonds, with no energies: 2 s on 4 vCPUs (AMD EPYC).", "relaxations with a learned potential, and not DFT, 2 runs (157 to 159 atoms): 21 to 47 s each on one shared H100.", "checks of the proposed structures with the learned potential PET-MAD and D3(BJ), 2 runs (159 atoms): 36 to 1,859 s each on 8 vCPUs (AMD EPYC).", "r²SCAN+rVV10 relaxation in VASP, with the learned potential PET-MAD choosing the steps, 11 runs (154 to 159 atoms): 335 to 1,679 s each on 32 vCPUs (AMD EPYC, Intel Xeon).", "r²SCAN+rVV10 single point in VASP, after a rough start in RPBE, 13 runs (154 to 159 atoms): 316 to 1,073 s each on 32 vCPUs (AMD EPYC, Intel Xeon).", "r²SCAN+rVV10 relaxation of a molecule in VASP, with the learned potential PET-MAD choosing the steps, 2 runs (2 to 5 atoms): 88 to 219 s each on 8 vCPUs (AMD EPYC, Intel Xeon).", "r²SCAN+rVV10 single point of a molecule in VASP, after a rough start in RPBE, 2 runs (2 to 5 atoms): 113 to 170 s each on 8 vCPUs (AMD EPYC).", "r²SCAN+rVV10 search for saddles and their ends in VASP, with the learned potential PET-MAD choosing the steps (159 atoms): 11,656 s on 32 vCPUs (Intel Xeon).", "search for the lowest product with the learned potential PET-MAD and D3(BJ) (159 atoms): 637 s on 16 vCPUs (AMD EPYC).", "rev-vdW-DF2 single point in VASP, after a rough start in RPBE, 4 runs (154 to 159 atoms): 347 to 745 s each on 16 vCPUs (AMD EPYC).", "RPBE single point in VASP, after a rough start in RPBE, 4 runs (154 to 159 atoms): 199 to 719 s each on 16 vCPUs (AMD EPYC).", "HSE06-D3(BJ) single point in VASP, after a rough start in RPBE, 4 runs (154 to 159 atoms): 907 to 4,006 s each on 32 vCPUs (AMD EPYC).", "rev-vdW-DF2 single point of a molecule in VASP, after a rough start in RPBE, 2 runs (2 to 5 atoms): 30 to 68 s each on 8 vCPUs (AMD EPYC).", "RPBE single point of a molecule in VASP, after a rough start in RPBE, 2 runs (2 to 5 atoms): 17 to 29 s each on 8 vCPUs (AMD EPYC, Intel Xeon).", "HSE06-D3(BJ) single point of a molecule in VASP, after a rough start in RPBE, 2 runs (2 to 5 atoms): 26 to 62 s each on 8 vCPUs (AMD EPYC).", "r²SCAN+rVV10 force constants by finite differences in VASP, 3 runs (154 to 159 atoms): 4,406 to 9,220 s each on 32 vCPUs (AMD EPYC, Intel Xeon).", "r²SCAN+rVV10 force constants by finite differences in VASP, 2 runs (2 to 5 atoms): 298 to 1,350 s each on 8 vCPUs (AMD EPYC)."]}